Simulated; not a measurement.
{"formula": "Sr5Ag2N", "space_group": "Fmmm", "property": "Bader charges", "method": {"name": "r²SCAN+rVV10, with Bader's analysis of the density", "program": "our DFT code", "known_error": "In our tests on over 100 crystals, our DFT code's and VASP's mean charges of an element differed by 0.01 e in the median, and by about 0.3 e at most, in perchlorates, where our DFT code's match a calculation with all the electrons."}, "notes": ["Sites are numbered by element in the order of the structure's list, and are given only where an element's atoms differ by 0.05 e or more.", "A Bader charge is not an oxidation state: in a salt it's usually smaller, and in an alloy it also counts how the atoms share the space.", "Our own script averages the atoms' charges, and gives any maximum of the density on a bond between two like atoms of a non-metal or metalloid to those atoms.", "Electrons between the atoms, as in an electride, count as an atom's unless the density has a maximum there."], "values": {"mean_charges_e": {"Sr": 1.0, "Ag": -1.49, "N": -2.04}, "charges_of_unlike_sites_e": {"Sr1": 1.14, "Sr2": 0.97}, "mean_basin_volumes_Å3": {"Sr": 31.3, "Ag": 46.9, "N": 21.7}}, "structure": {"cell": {"a": 5.234, "b": 13.559, "c": 15.337}, "sites": [["Sr", "4a", 0, 0, 0], ["Sr", "16m", 0, 0.1334, 0.3784], ["Ag", "8i", 0, 0, 0.2084], ["N", "4b", 0, 0, 0.5]], "relaxed_in": "r²SCAN+rVV10", "starting_structure": "a calculated one from the Alexandria database"}, "ground_state": {"method": "r²SCAN+rVV10", "program": "our DFT code", "energy_above_hull_meV_per_atom": 74, "magnetic_order": "none"}, "run_times": {"this_property": ["Our DFT code, r²SCAN+rVV10 single point with Bader charges (8 atoms, 320 k-points): 80 s on 4 vCPUs (Intel Xeon)."]}}